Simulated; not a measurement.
{"formula": "MgZnCo4S8", "space_group": "F-43m", "property": "electronic permittivity and Born charges", "method": {"name": "HSE06 perturbation theory, with the ions held, on the structure from r²SCAN", "program": "dft", "known_error": "In our tests of HSE06 on 19 crystals without moments, the electronic permittivity was typically 2% from the measured one, and at worst 35% too low."}, "notes": ["The indices and the reflectance, at normal incidence, hold well below the gap and above the vibrations, and the polarisability is by Clausius and Mossotti's relation.", "Tensors have x along a and y in the plane of a and b, and a Born tensor is that of the atom at its site's listed position, with a row for each direction of the field. An element's sites are numbered in the structure's order.", "The structure's stability wasn't tested in HSE06."], "caution": "Some of these results are doubtful; see the notes after them.", "values": {"electronic_permittivity": 8.79, "refractive_index": 2.97, "principal_refractive_indices": [2.965, 2.965, 2.965], "birefringence": 0.0, "reflectance_below_the_gap": 0.246, "electronic_polarisability_Å3_per_formula_unit": 39.0, "electronic_permittivity_tensor": [[8.79, 0, 0], [0, 8.79, 0], [0, 0, 8.79]], "born_charges_e": [{"site": "Mg", "mean": 2.04}, {"site": "Zn", "mean": 1.82}, {"site": "Co", "mean": 0.92, "tensor": [[0.92, 0.74, 0.74], [0.74, 0.92, 0.74], [0.74, 0.74, 0.92]]}, {"site": "S1", "mean": -0.97, "tensor": [[-0.97, 0.12, 0.12], [0.12, -0.97, 0.12], [0.12, 0.12, -0.97]]}, {"site": "S2", "mean": -0.92, "tensor": [[-0.92, 0.16, 0.16], [0.16, -0.92, 0.16], [0.16, 0.16, -0.92]]}]}, "structure": {"cell": {"a": 9.672}, "sites": [["Mg", "4a", 0, 0, 0], ["Zn", "4c", 0.25, 0.25, 0.25], ["Co", "16e", 0.6254, 0.6254, 0.6254], ["S", "16e", 0.3898, 0.3898, 0.3898], ["S", "16e", 0.8576, 0.8576, 0.8576]], "relaxed_in": "r²SCAN", "starting_structure": "a calculated one from the Materials Project"}, "ground_state": {"method": "r²SCAN", "program": "dft", "energy_above_hull_meV_per_atom": 40, "magnetic_order": "none"}, "notes_on_the_results": {"notes": ["Where the gap without exact exchange is narrow or closed, as it is here, HSE06's electronic permittivity can be far off.", "The remaining notes are on the crystal's structure and ground state.", "At its size, the gap in r²SCAN is typically 20 to 40% too narrow, by our tests, and can be under half the real one."]}, "run_times": {"this_property": ["HSE06 single point (14 atoms, 4×4×4 k-mesh): 27 s on 16 vCPUs (Intel Xeon).", "HSE06 DFPT permittivity and Born charges with their ground state (14 atoms, 4×4×4 k-mesh, further k-points of its own for the field's response): 63 s on 32 vCPUs (Intel Xeon).", "Together these used 41 vCPU-minutes."]}}